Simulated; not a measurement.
{"formula": "NaNpCl5", "space_group": "C2/c", "property": "Bader charges", "method": {"name": "r²SCAN+U (U = 1 eV on Np), with Bader's analysis of the density", "program": "our DFT code", "known_error": "In our tests on over 100 crystals, our DFT code's and VASP's mean charges of an element differed by 0.01 e in the median, and by about 0.3 e at most, in perchlorates, where our DFT code's match a calculation with all the electrons."}, "notes": ["A Bader charge is not an oxidation state: in a salt it's usually smaller, and in an alloy it also counts how the atoms share the space.", "Our own script averages the atoms' charges, and gives any maximum of the density on a bond between two like atoms of a non-metal or metalloid to those atoms.", "The values leave out spin–orbit coupling.", "The remaining notes are on the crystal's structure and ground state.", "The ground state's moments on neptunium are the spins alone, without the orbital moments that spin–orbit coupling brings. The real moments on neptunium, and their order, may be quite different, or they may vanish.", "r²SCAN+U can choose the wrong magnetic order, or give one to a crystal that really has none."], "caution": "The crystal's structure or ground state is in some doubt; see the notes after the results.", "structure": {"cell": {"a": 11.534, "b": 8.162, "c": 10.331, "beta": 116.04}, "sites": [["Na", "4e", 0, 0.4785, 0.25], ["Np", "4a", 0, 0, 0], ["Cl", "4e", 0, 0.1091, 0.25], ["Cl", "8f", 0.0649, 0.2952, 0.9716], ["Cl", "8f", 0.237, 0.0833, 0.6396]], "relaxed_in": "r²SCAN+U (U = 1 eV on Np)", "starting_structure": "a calculated one from the Alexandria database"}, "values": {"mean_charges_e": {"Na": 0.9, "Np": 2.37, "Cl": -0.65}, "mean_basin_volumes_Å3": {"Na": 10.4, "Np": 18.6, "Cl": 35.6}}, "ground_state": {"method": "r²SCAN+U", "program": "our DFT code", "energy_above_hull_meV_per_atom": 39, "magnetic_order": "ferromagnetic", "kind_of_order_is_decided_in_this_method": false}, "notes_on_the_results": {"notes": ["The basins leave out 5% of the cell, where the density is under 0.001 electrons per bohr³.", "The remaining notes are on the crystal's structure and ground state.", "The magnetic order is undecided, since the lowest states are too close to rank with confidence.", "The gap depends on the order: in r²SCAN+U and on the same k-points, another state, with opposed spins and no net moment, has a gap that is 0.07 eV wider."]}, "run_times": {"this_property": ["Our DFT code, r²SCAN+U single point with Bader charges (14 atoms, 96 k-points, spin-polarised): 65 s on 16 vCPUs (Intel Xeon)."]}}